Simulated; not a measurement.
{"formula": "SrCu2P2", "space_group": "I4/mmm", "property": "orbital make-up of the electronic states", "method": {"name": "r²SCAN, with Löwdin's projections of the states", "program": "our DFT code", "known_error": "In our tests on 61 crystals, our DFT code and VASP agreed within 0.05 eV on a centre and 1 point on a share nine times in ten, but another choice of orbitals often changes a share by 10 to 60% of itself, and typically moves a centre by 0.1 eV, or by 0.3 for an early metal's d and 0.7 for a metal's p."}, "notes": ["Our DFT code projects the states on free atoms' orbitals, made orthogonal by Löwdin's method, and our own script averages over energy, so counts and shares are approximate.", "A shell's centre is the mean energy of the middle 80% of its filled states, over all its element's atoms, and its marks are the means around their 10% and 90% points. Its count includes its share of the bonds, so a formally empty shell has one too.", "Energies are from the Fermi level, and states are counted down to −12 eV, or −17 for P 3p. A shell may have gaps between its marks, so its centre is a mean and needn't be a level. Weight in a distant band can pull a mark far out, and the centre too.", "Densities of states are of both spins, and are converged to about 5%, except beside narrow peaks and in dips. Those at the Fermi level are averaged over about 0.1 eV, so beside a steep edge they take in its tail.", "The rest of the states lies in shells that aren't named, such as most elements' outer s, or in no orbital, as between the atoms. Most metals' empty p shells aren't projected on, so their neighbours' counts and shares take in part of that weight.", "The empty d shell of Sr is projected on for the shares, and not for the counts.", "The d shell of Sr is wide enough to take in part of the neighbours' states, so its weight at the Fermi level can be too high."], "caution": "The crystal's structure or ground state is in some doubt; see the notes after the results.", "values": {"filled_shells": {"Cu 3d": {"electrons_per_atom": 9.7, "centre_eV": -3.84, "lower_mark_eV": -5.2, "upper_mark_eV": -2.5}, "P 3p": {"electrons_per_atom": 4.2, "centre_eV": -4.49, "lower_mark_eV": -7.1, "upper_mark_eV": -1.4}}, "states_at_the_fermi_level_per_eV_per_atom": 0.21, "mean_states_per_eV_per_atom_in_ranges_from_the_fermi_level": {"−1.5 to 0 eV": 0.21, "−0.3 to 0 eV": 0.14, "0 to 0.3 eV": 0.35, "0 to 1.5 eV": 0.29}, "shares_at_the_fermi_level_percent": {"P 3p": 42, "Sr 4d": 21, "Cu 3d": 13, "the rest": 23}, "states_at_the_fermi_level_per_eV_per_atom_of_its_element": {"Sr 4d": 0.21, "Cu 3d": 0.07, "P 3p": 0.22}}, "structure": {"cell": {"a": 4.129, "c": 9.754}, "sites": [["Sr", "2a", 0, 0, 0], ["Cu", "4d", 0, 0.5, 0.25], ["P", "4e", 0, 0, 0.3775]], "relaxed_in": "r²SCAN", "starting_structure": "a calculated one from the Open Quantum Materials Database"}, "ground_state": {"method": "r²SCAN", "program": "our DFT code", "energy_above_hull_meV_per_atom": 23, "magnetic_order": "none"}, "notes_on_the_results": {"notes": ["Within 1.5 eV of the Fermi level the density of states, per eV and atom and averaged over about 0.1 eV, is highest (0.43) at +0.30 eV. It stays above half of that from +0.03 to +1.13 eV. Within 1.5 eV of the Fermi level it is lowest (0.12) at −0.20 eV.", "The remaining notes are on the crystal's structure and ground state.", "Learned potentials relaxed some other structures of this formula and put them higher, and DFT didn't calculate them, so one may still be lower."]}, "run_times": {"this_property": ["Our DFT code, r²SCAN single point with density of states, 2 runs (5 atoms, 9×9×9 k-mesh, 17×17×17 k-mesh for the density of states): 28 to 29 s each on 4 vCPUs (AMD EPYC).", "Of these, the runs added for the analysis of the shells (methods run: r²SCAN) used 1.9 vCPU-minutes.", "Of these, the runs added for the analysis of the Fermi level (methods run: r²SCAN) used 1.9 vCPU-minutes.", "A calculation may also rest on runs that weren't added for it."]}}